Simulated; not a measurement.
{"formula": "Ba2Cu2O5", "space_group": "Pna2_1", "property": "infrared spectrum", "method": {"name": "r²SCAN, from the harmonic vibrations at Γ and the Born charges", "program": "dft", "known_error": "In our tests of r²SCAN on 200 measured infrared and Raman lines of 41 crystals, half of the frequencies were within 1.6% and nine in ten within 7%, soft ones worst, but no intensity was compared with a measurement."}, "notes": ["By symmetry, the optical modes are 27A2, seen in Raman spectra alone; and 26A1 + 26B1 + 26B2, seen in both Raman and infrared spectra.", "Only a few kinds of bond are examined in naming a mode's motion, so it may also stretch others.", "The lines are at their harmonic, transverse frequencies. Stability away from Γ wasn't calculated. Intensities are areas, averaged over directions and for a mole of the formula as it's written. A relative one has the largest as 100, and is null where symmetry forbids the line. Brackets give the direction of the field that is absorbed. Only the main shares of the kinetic energy are given.", "The remaining notes are on the crystal's structure and ground state.", "In our tests on oxides and fluorides of Cu or Ag that is beyond divalent, the gap in r²SCAN was typically 45 to 65% narrower than HSE06's, which may itself be too wide."], "caution": "Some of these results are doubtful; see the notes after them.", "structure": {"cell": {"a": 10.596, "b": 4.125, "c": 13.91}, "sites": [["Ba", "4a", 0.0434, 0.1818, 0], ["Ba", "4a", 0.2088, 0.171, 0.3227], ["Cu", "4a", 0.0126, 0.3406, 0.708], ["Cu", "4a", 0.2346, 0.1569, 0.6188], ["O", "4a", 0.044, 0.6642, 0.331], ["O", "4a", 0.0819, 0.3274, 0.5865], ["O", "4a", 0.1255, 0.4425, 0.1624], ["O", "4a", 0.164, 0.1617, 0.7405], ["O", "4a", 0.2085, 0.672, 0.9964]], "relaxed_in": "r²SCAN", "starting_structure": "a calculated one from the Materials Project"}, "values": {"infrared_active_lines": 78, "strongest_line_cm-1": 619, "its_intensity_km_per_mol": 892, "total_intensity_km_per_mol": 3841, "highest_polar_longitudinal_frequency_cm-1": 683, "lines": [{"frequency_cm-1": 32, "symmetry": "A2", "relative_intensity": null, "raman_active": true, "kinetic_energy": "Ba 53%, Cu 29%, O 18%"}, {"frequency_cm-1": 46, "symmetry": "B2 (∥ b)", "relative_intensity": 0, "raman_active": true, "kinetic_energy": "Ba 75%"}, {"frequency_cm-1": 48, "symmetry": "A2", "relative_intensity": null, "raman_active": true, "kinetic_energy": "Ba 75%"}, {"frequency_cm-1": 49, "symmetry": "A1 (∥ c)", "relative_intensity": 0, "raman_active": true, "kinetic_energy": "Ba 48%, Cu 31%, O 21%"}, {"frequency_cm-1": 53, "symmetry": "A2", "relative_intensity": null, "raman_active": true, "kinetic_energy": "Ba 78%, O 16%"}, {"frequency_cm-1": 58, "symmetry": "B1 (∥ a)", "relative_intensity": 0, "raman_active": true, "kinetic_energy": "Ba 82%"}, {"frequency_cm-1": 61, "symmetry": "A1 (∥ c)", "relative_intensity": 0, "raman_active": true, "kinetic_energy": "Ba 92%"}, {"frequency_cm-1": 63, "symmetry": "B1 (∥ a)", "relative_intensity": 0, "raman_active": true, "kinetic_energy": "Ba 80%"}, {"frequency_cm-1": 63, "symmetry": "A1 (∥ c)", "relative_intensity": 0, "raman_active": true, "kinetic_energy": "Ba 81%"}, {"frequency_cm-1": 66, "symmetry": "B2 (∥ b)", "relative_intensity": 0, "raman_active": true, "kinetic_energy": "Ba 82%"}, {"frequency_cm-1": 68, "symmetry": "A2", "relative_intensity": null, "raman_active": true, "kinetic_energy": "Ba 86%"}, {"frequency_cm-1": 70, "symmetry": "B2 (∥ b)", "relative_intensity": 0, "raman_active": true, "kinetic_energy": "Ba 86%"}, {"frequency_cm-1": 72, "symmetry": "A1 (∥ c)", "relative_intensity": 0, "raman_active": true, "kinetic_energy": "Ba 86%"}, {"frequency_cm-1": 88, "symmetry": "B1 (∥ a)", "relative_intensity": 0, "raman_active": true, "kinetic_energy": "Ba 94%"}, {"frequency_cm-1": 93, "symmetry": "A2", "relative_intensity": null, "raman_active": true, "kinetic_energy": "Ba 80%"}, {"frequency_cm-1": 95, "symmetry": "B1 (∥ a)", "relative_intensity": 3, "raman_active": true, "kinetic_energy": "Ba 64%, Cu 21%"}, {"frequency_cm-1": 96, "symmetry": "B2 (∥ b)", "relative_intensity": 0, "raman_active": true, "kinetic_energy": "Ba 75%"}, {"frequency_cm-1": 108, "symmetry": "A2", "relative_intensity": null, "raman_active": true, "kinetic_energy": "Ba 72%, Cu 15%"}, {"frequency_cm-1": 108, "symmetry": "B2 (∥ b)", "relative_intensity": 0, "raman_active": true, "kinetic_energy": "Ba 76%"}, {"frequency_cm-1": 115, "symmetry": "B1 (∥ a)", "relative_intensity": 16, "raman_active": true, "kinetic_energy": "Ba 43%, Cu 38%, O 19%"}, {"frequency_cm-1": 115, "symmetry": "A1 (∥ c)", "relative_intensity": 0, "raman_active": true, "kinetic_energy": "Ba 78%"}, {"frequency_cm-1": 120, "symmetry": "B1 (∥ a)", "relative_intensity": 1, "raman_active": true, "kinetic_energy": "Ba 66%, Cu 18%, O 16%"}, {"frequency_cm-1": 122, "symmetry": "A1 (∥ c)", "relative_intensity": 0, "raman_active": true, "kinetic_energy": "Cu 48%, Ba 31%, O 22%"}, {"frequency_cm-1": 126, "symmetry": "B1 (∥ a)", "relative_intensity": 0, "raman_active": true, "kinetic_energy": "Cu 53%, O 26%, Ba 22%"}, {"frequency_cm-1": 127, "symmetry": "A2", "relative_intensity": null, "raman_active": true, "kinetic_energy": "Ba 43%, Cu 39%, O 18%"}, {"frequency_cm-1": 127, "symmetry": "A1 (∥ c)", "relative_intensity": 0, "raman_active": true, "kinetic_energy": "Cu 48%, Ba 27%, O 25%"}, {"frequency_cm-1": 129, "symmetry": "B2 (∥ b)", "relative_intensity": 16, "raman_active": true, "kinetic_energy": "Ba 44%, Cu 41%, O 15%"}, {"frequency_cm-1": 139, "symmetry": "B2 (∥ b)", "relative_intensity": 7, "raman_active": true, "kinetic_energy": "Ba 43%, Cu 31%, O 26%"}, {"frequency_cm-1": 141, "symmetry": "A1 (∥ c)", "relative_intensity": 9, "raman_active": true, "kinetic_energy": "Ba 36%, Cu 34%, O 30%"}, {"frequency_cm-1": 145, "symmetry": "A2", "relative_intensity": null, "raman_active": true, "kinetic_energy": "Ba 42%, Cu 35%, O 23%"}, {"frequency_cm-1": 147, "symmetry": "B1 (∥ a)", "relative_intensity": 0, "raman_active": true, "kinetic_energy": "Cu 46%, Ba 31%, O 23%"}, {"frequency_cm-1": 150, "symmetry": "A1 (∥ c)", "relative_intensity": 16, "raman_active": true, "kinetic_energy": "Cu 45%, Ba 33%, O 22%"}, {"frequency_cm-1": 154, "symmetry": "B2 (∥ b)", "relative_intensity": 0, "raman_active": true, "kinetic_energy": "Cu 49%, O 37%"}, {"frequency_cm-1": 154, "symmetry": "B1 (∥ a)", "relative_intensity": 0, "raman_active": true, "kinetic_energy": "Cu 49%, Ba 32%, O 20%"}, {"frequency_cm-1": 155, "symmetry": "A2", "relative_intensity": null, "raman_active": true, "kinetic_energy": "Cu 44%, O 33%, Ba 23%"}, {"frequency_cm-1": 171, "symmetry": "B2 (∥ b)", "relative_intensity": 2, "raman_active": true, "kinetic_energy": "O 62%, Cu 21%, Ba 17%"}, {"frequency_cm-1": 172, "symmetry": "A2", "relative_intensity": null, "raman_active": true, "kinetic_energy": "O 57%, Cu 39%"}, {"frequency_cm-1": 175, "symmetry": "A1 (∥ c)", "relative_intensity": 1, "raman_active": true, "kinetic_energy": "O 73%, Cu 17%"}, {"frequency_cm-1": 177, "symmetry": "A2", "relative_intensity": null, "raman_active": true, "kinetic_energy": "O 42%, Cu 32%, Ba 26%"}, {"frequency_cm-1": 179, "symmetry": "B2 (∥ b)", "relative_intensity": 0, "raman_active": true, "kinetic_energy": "Cu 53%, O 42%"}, {"frequency_cm-1": 181, "symmetry": "B1 (∥ a)", "relative_intensity": 0, "raman_active": true, "kinetic_energy": "O 83%"}, {"frequency_cm-1": 192, "symmetry": "B1 (∥ a)", "relative_intensity": 0, "raman_active": true, "kinetic_energy": "O 84%"}, {"frequency_cm-1": 193, "symmetry": "A1 (∥ c)", "relative_intensity": 0, "raman_active": true, "kinetic_energy": "O 89%"}, {"frequency_cm-1": 198, "symmetry": "B2 (∥ b)", "relative_intensity": 6, "raman_active": true, "kinetic_energy": "O 66%, Cu 21%"}, {"frequency_cm-1": 199, "symmetry": "A2", "relative_intensity": null, "raman_active": true, "kinetic_energy": "O 72%, Cu 24%"}, {"frequency_cm-1": 215, "symmetry": "B2 (∥ b)", "relative_intensity": 0, "raman_active": true, "kinetic_energy": "O 75%, Cu 19%"}, {"frequency_cm-1": 215, "symmetry": "A2", "relative_intensity": null, "raman_active": true, "kinetic_energy": "O 77%, Cu 17%"}, {"frequency_cm-1": 240, "symmetry": "A1 (∥ c)", "relative_intensity": 0, "raman_active": true, "kinetic_energy": "O 73%, Cu 22%"}, {"frequency_cm-1": 251, "symmetry": "B1 (∥ a)", "relative_intensity": 0, "raman_active": true, "kinetic_energy": "O 70%, Cu 28%"}, {"frequency_cm-1": 255, "symmetry": "A2", "relative_intensity": null, "raman_active": true, "kinetic_energy": "O 68%, Cu 30%"}, {"frequency_cm-1": 258, "symmetry": "B2 (∥ b)", "relative_intensity": 0, "raman_active": true, "kinetic_energy": "O 70%, Cu 28%"}, {"frequency_cm-1": 258, "symmetry": "A1 (∥ c)", "relative_intensity": 0, "raman_active": true, "kinetic_energy": "O 54%, Cu 44%"}, {"frequency_cm-1": 259, "symmetry": "B1 (∥ a)", "relative_intensity": 0, "raman_active": true, "kinetic_energy": "O 49%, Cu 49%"}, {"frequency_cm-1": 274, "symmetry": "B1 (∥ a)", "relative_intensity": 10, "raman_active": true, "kinetic_energy": "O 94%"}, {"frequency_cm-1": 275, "symmetry": "B2 (∥ b)", "relative_intensity": 0, "raman_active": true, "kinetic_energy": "Cu 64%, O 33%"}, {"frequency_cm-1": 276, "symmetry": "A2", "relative_intensity": null, "raman_active": true, "kinetic_energy": "Cu 65%, O 32%"}, {"frequency_cm-1": 279, "symmetry": "A1 (∥ c)", "relative_intensity": 0, "raman_active": true, "kinetic_energy": "Cu 51%, O 47%"}, {"frequency_cm-1": 284, "symmetry": "A1 (∥ c)", "relative_intensity": 8, "raman_active": true, "kinetic_energy": "O 93%"}, {"frequency_cm-1": 285, "symmetry": "B1 (∥ a)", "relative_intensity": 0, "raman_active": true, "kinetic_energy": "Cu 54%, O 44%"}, {"frequency_cm-1": 301, "symmetry": "A2", "relative_intensity": null, "raman_active": true, "kinetic_energy": "O 74%, Cu 25%"}, {"frequency_cm-1": 302, "symmetry": "B2 (∥ b)", "relative_intensity": 23, "raman_active": true, "kinetic_energy": "O 72%, Cu 27%"}, {"frequency_cm-1": 309, "symmetry": "A1 (∥ c)", "relative_intensity": 0, "raman_active": true, "kinetic_energy": "O 71%, Cu 28%"}, {"frequency_cm-1": 310, "symmetry": "B1 (∥ a)", "relative_intensity": 2, "raman_active": true, "kinetic_energy": "O 70%, Cu 30%"}, {"frequency_cm-1": 323, "symmetry": "A2", "relative_intensity": null, "raman_active": true, "kinetic_energy": "O 72%, Cu 27%"}, {"frequency_cm-1": 323, "symmetry": "B2 (∥ b)", "relative_intensity": 0, "raman_active": true, "kinetic_energy": "O 72%, Cu 27%"}, {"frequency_cm-1": 338, "symmetry": "A2", "relative_intensity": null, "raman_active": true, "kinetic_energy": "O 82%, Cu 17%"}, {"frequency_cm-1": 338, "symmetry": "B2 (∥ b)", "relative_intensity": 0, "raman_active": true, "kinetic_energy": "O 83%, Cu 16%"}, {"frequency_cm-1": 349, "symmetry": "A1 (∥ c)", "relative_intensity": 0, "raman_active": true, "kinetic_energy": "O 68%, Cu 32%"}, {"frequency_cm-1": 360, "symmetry": "B1 (∥ a)", "relative_intensity": 0, "raman_active": true, "kinetic_energy": "O 75%, Cu 24%"}, {"frequency_cm-1": 419, "symmetry": "B2 (∥ b)", "relative_intensity": 0, "raman_active": true, "kinetic_energy": "O 93%"}, {"frequency_cm-1": 419, "symmetry": "A2", "relative_intensity": null, "raman_active": true, "kinetic_energy": "O 94%"}, {"frequency_cm-1": 422, "symmetry": "B1 (∥ a)", "relative_intensity": 9, "raman_active": true, "kinetic_energy": "O 94%"}, {"frequency_cm-1": 433, "symmetry": "A1 (∥ c)", "relative_intensity": 0, "raman_active": true, "kinetic_energy": "O 93%"}, {"frequency_cm-1": 447, "symmetry": "A2", "relative_intensity": null, "raman_active": true, "kinetic_energy": "O 86%"}, {"frequency_cm-1": 447, "symmetry": "B2 (∥ b)", "relative_intensity": 14, "raman_active": true, "kinetic_energy": "O 86%"}, {"frequency_cm-1": 457, "symmetry": "A1 (∥ c)", "relative_intensity": 0, "raman_active": true, "kinetic_energy": "O 76%, Cu 24%", "motion": "stretches Cu–O"}, {"frequency_cm-1": 465, "symmetry": "B1 (∥ a)", "relative_intensity": 0, "raman_active": true, "kinetic_energy": "O 74%, Cu 26%"}, {"frequency_cm-1": 515, "symmetry": "A2", "relative_intensity": null, "raman_active": true, "kinetic_energy": "O 99%", "motion": "stretches Cu–O"}, {"frequency_cm-1": 515, "symmetry": "B2 (∥ b)", "relative_intensity": 0, "raman_active": true, "kinetic_energy": "O 100%", "motion": "stretches Cu–O"}, {"frequency_cm-1": 518, "symmetry": "B1 (∥ a)", "relative_intensity": 0, "raman_active": true, "kinetic_energy": "O 98%", "motion": "stretches Cu–O"}, {"frequency_cm-1": 525, "symmetry": "A1 (∥ c)", "relative_intensity": 12, "raman_active": true, "kinetic_energy": "O 98%", "motion": "stretches Cu–O"}, {"frequency_cm-1": 539, "symmetry": "A1 (∥ c)", "relative_intensity": 1, "raman_active": true, "kinetic_energy": "O 92%", "motion": "stretches Cu–O"}, {"frequency_cm-1": 539, "symmetry": "B1 (∥ a)", "relative_intensity": 0, "raman_active": true, "kinetic_energy": "O 92%", "motion": "stretches Cu–O"}, {"frequency_cm-1": 540, "symmetry": "B2 (∥ b)", "relative_intensity": 1, "raman_active": true, "kinetic_energy": "O 97%", "motion": "stretches Cu–O"}, {"frequency_cm-1": 542, "symmetry": "A2", "relative_intensity": null, "raman_active": true, "kinetic_energy": "O 98%", "motion": "stretches Cu–O"}, {"frequency_cm-1": 597, "symmetry": "A1 (∥ c)", "relative_intensity": 87, "raman_active": true, "kinetic_energy": "O 69%, Cu 31%", "motion": "stretches Cu–O"}, {"frequency_cm-1": 603, "symmetry": "A2", "relative_intensity": null, "raman_active": true, "kinetic_energy": "O 70%, Cu 30%", "motion": "stretches Cu–O"}, {"frequency_cm-1": 605, "symmetry": "B2 (∥ b)", "relative_intensity": 0, "raman_active": true, "kinetic_energy": "O 82%, Cu 18%", "motion": "stretches Cu–O"}, {"frequency_cm-1": 605, "symmetry": "B1 (∥ a)", "relative_intensity": 23, "raman_active": true, "kinetic_energy": "O 89%", "motion": "stretches Cu–O"}, {"frequency_cm-1": 607, "symmetry": "A1 (∥ c)", "relative_intensity": 0, "raman_active": true, "kinetic_energy": "O 95%", "motion": "stretches Cu–O"}, {"frequency_cm-1": 610, "symmetry": "A1 (∥ c)", "relative_intensity": 8, "raman_active": true, "kinetic_energy": "O 78%, Cu 22%", "motion": "stretches Cu–O"}, {"frequency_cm-1": 611, "symmetry": "A2", "relative_intensity": null, "raman_active": true, "kinetic_energy": "O 92%", "motion": "stretches Cu–O"}, {"frequency_cm-1": 612, "symmetry": "B2 (∥ b)", "relative_intensity": 0, "raman_active": true, "kinetic_energy": "O 78%, Cu 22%", "motion": "stretches Cu–O"}, {"frequency_cm-1": 619, "symmetry": "B1 (∥ a)", "relative_intensity": 100, "raman_active": true, "kinetic_energy": "O 81%, Cu 19%", "motion": "stretches Cu–O"}, {"frequency_cm-1": 622, "symmetry": "A2", "relative_intensity": null, "raman_active": true, "kinetic_energy": "O 80%, Cu 20%", "motion": "stretches Cu–O"}, {"frequency_cm-1": 624, "symmetry": "B2 (∥ b)", "relative_intensity": 0, "raman_active": true, "kinetic_energy": "O 83%, Cu 17%", "motion": "stretches Cu–O"}, {"frequency_cm-1": 624, "symmetry": "B1 (∥ a)", "relative_intensity": 4, "raman_active": true, "kinetic_energy": "O 82%, Cu 18%", "motion": "stretches Cu–O"}, {"frequency_cm-1": 638, "symmetry": "A1 (∥ c)", "relative_intensity": 0, "raman_active": true, "kinetic_energy": "O 89%", "motion": "stretches Cu–O"}, {"frequency_cm-1": 644, "symmetry": "B1 (∥ a)", "relative_intensity": 2, "raman_active": true, "kinetic_energy": "O 84%", "motion": "stretches Cu–O"}, {"frequency_cm-1": 646, "symmetry": "A1 (∥ c)", "relative_intensity": 19, "raman_active": true, "kinetic_energy": "O 70%, Cu 30%", "motion": "stretches Cu–O"}, {"frequency_cm-1": 650, "symmetry": "B2 (∥ b)", "relative_intensity": 6, "raman_active": true, "kinetic_energy": "O 74%, Cu 26%", "motion": "stretches Cu–O"}, {"frequency_cm-1": 651, "symmetry": "A2", "relative_intensity": null, "raman_active": true, "kinetic_energy": "O 74%, Cu 26%", "motion": "stretches Cu–O"}, {"frequency_cm-1": 669, "symmetry": "B1 (∥ a)", "relative_intensity": 11, "raman_active": true, "kinetic_energy": "O 71%, Cu 29%", "motion": "stretches Cu–O"}, {"frequency_cm-1": 673, "symmetry": "B2 (∥ b)", "relative_intensity": 0, "raman_active": true, "kinetic_energy": "O 79%, Cu 21%", "motion": "stretches Cu–O"}, {"frequency_cm-1": 674, "symmetry": "A2", "relative_intensity": null, "raman_active": true, "kinetic_energy": "O 79%, Cu 21%", "motion": "stretches Cu–O"}]}, "ground_state": {"method": "r²SCAN", "program": "dft", "energy_above_hull_meV_per_atom": 28, "magnetic_order": "none"}, "notes_on_the_results": {"notes": ["The second strongest line, at 597 cm⁻¹, is 87% as strong as the strongest, so a small error could make them change places.", "The Born charges, as means over directions and each element's atoms, are 2.86 for Ba, 1.42 for Cu and −1.71 for O. A line's dipole needn't follow from the mean Born charges, since their principal values run from 0.15 to 2.92 for Cu and from −3.05 to −0.80 for O.", "The remaining notes are on the crystal's structure and ground state.", "Learned potentials relaxed some other structures of this formula and put them higher, and DFT didn't calculate them, so one may still be lower."]}, "run_times": {"this_property": ["r²SCAN DFPT Γ-point phonons, permittivity and Born charges with their ground state (36 atoms, 48 k-points, further k-points of its own for the field's response): 4.2 min on 16 vCPUs (AMD EPYC)."]}}